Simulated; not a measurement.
{"conductor": "CuAl2 (θ phase)", "boundary": "(101)[010] symmetric tilt boundary", "disorientation_deg": 77, "guest": "H as an interstitial", "series": ["The resistance that guests add to the (101)[010] symmetric tilt boundary of CuAl2 (θ phase)", "The resistance that H adds to conductors' grain boundaries"], "method": "Landauer transmission at zero bias between two semi-infinite perfect crystals, from plane-wave PAW DFT in our DFT code, in r²SCAN, PBEsol and LAK (the meta-GGA of Lebeda, Aschebrock and Kümmel), all on one structure. The junction's potential comes from a slab of 82 atoms, with about 15 Å or more of each crystal, k-points that span 38 Å or more, a Gaussian smearing of 0.1 eV and no search for lower electronic states. The program then solved that slab again with Fermi–Dirac occupations at 300 K, on k-points that it chose for an error of 1% in the resistance (576 inequivalent ones in r²SCAN, where the table of runs counts the first run's). Each crystal's potential comes from a bulk run of its own. The plane waves fade out smoothly around 510 eV in r²SCAN, 480 eV in PBEsol and 570 eV in LAK. The conductance per area, G, is averaged over the electrons' energies at 300 K, with the atoms at rest, and is summed over 1,505 inequivalent k-points in r²SCAN, which the program refined. With G₁ and G₂ the perfect crystals' ballistic conductances, the specific resistance is 1/G − (1/G₁ + 1/G₂)/2, a formula that takes the arriving electrons' directions to be randomised. 1 fΩ m² is 10⁻¹⁵ Ω m². Those sizes and methods are of the cell with 4.34 guests per nm². The clean boundary has the same cutoffs, in its own repeat.", "structure_found_by": "The clean boundary is flat, ordered and at 0 K. 2,770 trials on interatomic potentials, ranked by the learned potential PET-MAD, proposed its forms, at the crystal's own composition. r²SCAN relaxed the best in a periodic bicrystal, whose boundaries are about 13 Å apart, and this is the lowest that ended soundly, or the simplest that ties with it. It was then set between two perfect crystals at r²SCAN's lattice, which were held at the offset of that bicrystal's grains, and r²SCAN relaxed the 21 Å between them again, in a slab with about 7 Å or more of each. At 1.08 guests per nm², a learned potential proposed the guest's sites, r²SCAN relaxed 9 of them, and the lowest sound one was taken. Each denser cell starts from that site in a smaller repeat, with no new search, so it needn't be the lowest form at its coverage, and whether it would form wasn't calculated. Every cell was relaxed as a bicrystal with guests at one of its two boundaries, whose grains could part and slide, and then between perfect crystals as the clean one was. The guests are an ordered array, and not a random one. The dilute guest had no moment over 0.1 μB, so no cell has spin.", "tests": "On 15 ordered grain boundaries in 11 conductors, 25 Å of each crystal in the slab changed the resistance by at most 0.5%. Relaxing a region about 10 Å thicker around each of those boundaries changed its resistance by at most 2%. As a second code, SIESTA with TBtrans repeated 200 of our smaller ordered boundaries in PBEsol, on the same structures and by the same formula. Of those, 95 had a guest, and 183 were drawn at random. It gave no result on 2 more. Our DFT code's whole resistance differed from SIESTA's by a median 1.3%, and by at most 20%. In seven null tests, in which the guest was the host's own atom in a shaken supercell, the resistance came within 1.5% of the clean boundary's, and our margin for a real change is twice that. Without the refined run, what the guests add in the main method moved by a median 0.2% of the clean boundary's resistance, and by at most 3%, in 51 cells of 19 cases. A null test at copper's coherent twin was then 3.6% off, so without that run the margin is 7% at a boundary that reflects under a tenth.", "lab_check": "We found no usable measurement of what a known amount of an impurity adds to a boundary's resistance. On elemental metals' clean boundaries this method missed its lab check, as in earlier studies, since real polycrystals resisted up to several times as much.", "the_dilute_site": {"about": "In r²SCAN, PBEsol and RPBE, on r²SCAN's structures, scaled to each method's lattice, at a fixed length and at 0 K. A negative energy favours the boundary over the guest's lowest such site in the bulk. In 20 tests, twice the area moved such an energy by about 0.04 eV on average (3 to 6% of the mean size), and by 0.2 eV at most. The lab check above isn't of these energies.", "sort": "an added atom", "distance_from_the_boundary's_plane_A": 2.42, "segregation_energy_eV": {"r²SCAN": -0.14, "PBEsol": -0.09, "RPBE": -0.07}}, "by_coverage": [{"guests_per_nm2": 1.08, "guests'_spacing_along_their_rows_and_between_those_A": [9.8, 9.5], "results": {"r²SCAN": {"specific_resistance_fOhm_m2": 0.724, "conductance_per_fOhm_m2": 0.5719, "perfect_crystal's_ballistic_conductance_per_fOhm_m2": 0.976, "percent_of_channels_reflected": 41.4, "program's_estimate_of_the_k_sum's_error_in_the_conductance_percent": 0.7}, "PBEsol": {"specific_resistance_fOhm_m2": 0.686, "conductance_per_fOhm_m2": 0.5968, "perfect_crystal's_ballistic_conductance_per_fOhm_m2": 1.01, "percent_of_channels_reflected": 41.0, "program's_estimate_of_the_k_sum's_error_in_the_conductance_percent": 0.7}, "LAK": {"specific_resistance_fOhm_m2": 0.738, "conductance_per_fOhm_m2": 0.5611, "perfect_crystal's_ballistic_conductance_per_fOhm_m2": 0.957, "percent_of_channels_reflected": 41.4, "program's_estimate_of_the_k_sum's_error_in_the_conductance_percent": 0.7}}, "clean_boundary's_specific_resistance_fOhm_m2": {"r²SCAN": 0.67, "PBEsol": 0.639, "LAK": 0.678}, "added_resistance_fOhm_m2": {"r²SCAN": 0.055, "PBEsol": 0.048, "LAK": 0.06}, "added_as_percent_of_the_clean": {"r²SCAN": 8, "PBEsol": 7, "LAK": 9}, "agreement": "All 3 methods with a value have it raise the resistance, by 7% to 9%.", "in_r²SCAN": {"guest's_neighbours_within_1.25_times_its_shortest_bonds_A": {"Al": [1.66, 1.67]}, "widening_over_the_clean_boundary_A": 0.03, "grains'_slide_from_the_start_A": 0.02, "largest_change_in_a_distance_under_3.5_A_from_the_start_A": 0.03, "guest's_Bader_charge_e": "left out, as the program doubted its basins"}}, {"guests_per_nm2": 4.34, "guests'_spacing_along_their_rows_and_between_those_A": [4.9, 4.7], "results": {"r²SCAN": {"specific_resistance_fOhm_m2": 0.953, "conductance_per_fOhm_m2": 0.5062, "perfect_crystal's_ballistic_conductance_per_fOhm_m2": 0.978, "percent_of_channels_reflected": 48.2, "program's_estimate_of_the_k_sum's_error_in_the_conductance_percent": 0.7}, "PBEsol": {"specific_resistance_fOhm_m2": 0.896, "conductance_per_fOhm_m2": 0.5308, "perfect_crystal's_ballistic_conductance_per_fOhm_m2": 1.01, "percent_of_channels_reflected": 47.5, "program's_estimate_of_the_k_sum's_error_in_the_conductance_percent": 0.7}, "LAK": {"specific_resistance_fOhm_m2": 0.983, "conductance_per_fOhm_m2": 0.4934, "perfect_crystal's_ballistic_conductance_per_fOhm_m2": 0.958, "percent_of_channels_reflected": 48.5, "program's_estimate_of_the_k_sum's_error_in_the_conductance_percent": 0.7}}, "clean_boundary's_specific_resistance_fOhm_m2": {"r²SCAN": 0.67, "PBEsol": 0.639, "LAK": 0.678}, "added_resistance_fOhm_m2": {"r²SCAN": 0.283, "PBEsol": 0.257, "LAK": 0.305}, "added_as_percent_of_the_clean": {"r²SCAN": 42, "PBEsol": 40, "LAK": 45}, "agreement": "All 3 methods with a value have it raise the resistance, by 40% to 45%.", "in_r²SCAN": {"guest's_neighbours_within_1.25_times_its_shortest_bonds_A": {"Al": [1.65, 1.66]}, "widening_over_the_clean_boundary_A": 0.16, "grains'_slide_from_the_start_A": 0.23, "largest_change_in_a_distance_under_3.5_A_from_the_start_A": 0.29, "guest's_Bader_charge_e": "left out, as the program doubted its basins"}}], "the_boundary": {"about": "In r²SCAN, for the clean boundary in the periodic bicrystal. A bond joins unlike atoms within 3.2 Å. An atom is disturbed if its neighbours lie, as a root mean square, over a tenth of the shortest bond from their places in either grain. So small an energy is sensitive to the k-points. ", "lattice_constants_A": [6.001, 6.001, 4.8], "energy_J_m2": 0.232, "excess_volume_A3_per_A2": 0.16, "repeat's_area_A2": 23.1, "the_boundary's_plane_is": "a mirror", "disturbed_atoms_per_nm2": 13.0, "net_bonds_missing_per_nm2": 0.0, "shortest_distances_A": {"bicrystal": {"Al–Al": 2.66, "Al–Cu": 2.4, "Cu–Cu": 2.41}, "bulk": {"Al–Al": 2.7, "Al–Cu": 2.56, "Cu–Cu": 2.4}}}, "structure_at_4.34_guests_per_nm2": {"guest's_place_among_the_atoms_between_counted_from_0": 12, "repeat_in_the_plane_A": [[3.0007, 3.8423, 0.0], [-3.0007, 3.8423, 0.0]], "lower_crystal": {"fills_the_heights_below_A": 2.889, "vectors_A": [[3.0007, 3.8423, 0.0], [-3.0007, 3.8423, 0.0], [0.0, 2.9978, 3.7484]], "atoms_A": [["Cu", -5.994, 4.564, 7.575], ["Cu", -5.994, 6.063, 9.449], ["Al", -2.038, 3.069, 7.235], ["Al", -6.95, 3.717, 9.789], ["Al", -5.039, 2.218, 7.915], ["Al", -3.949, 4.568, 9.109]]}, "atoms_between_A": [["Al", 0.968, 3.905, 3.485], ["Cu", 0.007, 1.563, 3.818], ["Al", -2.037, 3.062, 4.171], ["Al", -0.945, 5.396, 5.369], ["Cu", 0.02, 3.051, 5.694], ["Al", 2.067, 4.545, 6.034], ["Al", -2.02, 3.041, 7.213], ["Cu", 0.045, 4.554, 7.585], ["Al", 1.001, 2.213, 7.894], ["Al", 2.081, 4.59, 9.094], ["Cu", 0.048, 6.082, 9.515], ["Al", -1.094, 3.842, 9.661], ["H", -0.02, 3.248, 10.773], ["Al", 1.158, 2.149, 11.107], ["Cu", 0.006, 0.043, 11.394], ["Al", 1.001, 5.453, 11.861], ["Cu", -0.032, 1.678, 13.412], ["Al", 1.897, 3.183, 13.415], ["Al", -1.084, 3.938, 13.453], ["Al", 0.934, 5.432, 14.986], ["Cu", 0.052, 0.131, 15.358], ["Al", 0.926, 2.432, 15.794], ["Al", -0.947, 3.947, 16.923], ["Cu", 0.02, 6.286, 17.227], ["Al", 2.061, 4.794, 17.58], ["Al", 0.974, 2.445, 18.781], ["Cu", 0.022, 4.798, 19.118], ["Al", -2.027, 3.297, 19.458], ["Al", 2.059, 4.788, 20.653], ["Cu", 0.011, 3.296, 20.989], ["Al", -0.953, 5.643, 21.324], ["Al", -2.045, 3.303, 22.511], ["Cu", -0.001, 1.803, 22.867], ["Al", 0.957, 4.145, 23.204]], "upper_crystal": {"fills_the_heights_above_A": 23.796, "vectors_A": [[-3.0007, -3.8423, 0.0], [3.0007, -3.8423, 0.0], [0.0, -2.9978, 3.7484]], "atoms_A": [["Cu", 5.996, 3.303, 20.985], ["Cu", 5.996, 1.804, 22.859], ["Al", 2.039, 4.798, 20.644], ["Al", 6.951, 4.15, 23.199], ["Al", 5.04, 5.649, 21.325], ["Al", 3.95, 3.299, 22.519]]}}, "run_times": ["r²SCAN relaxation between two leads, in our DFT code, 3 runs (57 to 229 atoms): 10 to 19 s each on one H200.", "r²SCAN relaxation of a bicrystal and its third vector, in our DFT code, 2 runs (168 to 169 atoms): 13 to 16 s each on one H200.", "r²SCAN transmission in our DFT code, 3 runs (81 to 325 atoms): 114 to 1,639 s each on one H200.", "PBEsol transmission in our DFT code, 3 runs (81 to 325 atoms): 82 to 1,293 s each on one H200.", "LAK transmission in our DFT code, 3 runs (81 to 325 atoms): 133 to 2,613 s each on one H200.", "r²SCAN relaxation of a bicrystal and its third vector, in our DFT code, 2 runs (42 to 43 atoms): 29 to 56 s each on 16 vCPUs (AMD EPYC)."]}